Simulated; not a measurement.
{"material": "amorphous C₉₄Si₆ at 2.103 g/cm³", "nominal_atomic_percent": {"C": 94.0, "Si": 6.0}, "how_its_cells_were_made": "Learned potentials (NEPs) cooled 6 melts of about 100 atoms (starting temperature 4600 to 4900 K) at 160 to 680 K/ps, at the stated density. Of several coolings of each, the amorphous one of lowest energy was annealed by the learned potential PET-MAD. The amorphous ones were 5 from NEP89. VASP, in r²SCAN+rVV10 without spin, then relaxed each glass's atoms at 0 K. Springs hindered gas molecules from forming while it was hot. The density is an input. So fast a quench leaves far more dangling bonds than a real film has, and the composition may really crystallise or unmix.", "remarks": ["Some of these results are doubtful; see the notes after them."], "cell": "Number 2 of 5. One cell's values scatter about the glass's.", "atoms_in_the_cell": {"C": 94, "Si": 6}, "structure": {"method": "A learned potential's quench, last relaxed in r²SCAN+rVV10 by our DFT code.", "cubic_cell_side_angstrom": 10.081, "positions_angstrom": {"C": [[9.54, 4.86, 7.71], [5.59, 6.98, 8.68], [3.4, 5.32, 6.52], [4.46, 6.3, 8.3], [5.1, 2.78, 5.02], [3.54, 6.6, 4.4], [5.71, 8.33, 8.21], [1.77, 0.9, 6.86], [0.75, 9.4, 4.4], [3.06, 5.46, 5.14], [10.05, 2.47, 7.59], [7.71, 3.52, 2.69], [8.05, 3.3, 6.31], [4.05, 6.49, 6.97], [3.72, 9.75, 2.96], [3.56, 5.39, 0.3], [4.0, 7.85, 4.93], [3.71, 0.03, 5.54], [1.4, 0.71, 4.58], [5.07, 0.93, 7.57], [8.0, 9.24, 1.14], [1.54, 9.04, 8.36], [9.42, 6.17, 7.08], [6.91, 1.66, 9.09], [6.42, 9.32, 8.97], [3.29, 2.28, 9.2], [6.15, 0.62, 8.56], [1.66, 6.99, 9.82], [8.89, 2.98, 2.04], [9.22, 3.58, 7.2], [6.75, 3.24, 7.0], [8.46, 8.06, 1.87], [5.98, 2.41, 3.96], [9.46, 2.27, 4.48], [3.65, 6.29, 2.98], [0.26, 7.06, 7.73], [3.33, 4.44, 7.76], [3.98, 2.4, 0.31], [1.28, 8.21, 3.61], [2.21, 4.58, 4.27], [9.61, 9.53, 3.43], [2.44, 6.54, 2.15], [2.45, 0.63, 5.66], [2.51, 6.25, 0.71], [7.25, 2.86, 3.9], [6.84, 5.91, 4.27], [0.31, 5.06, 8.86], [7.79, 6.04, 5.07], [4.01, 2.87, 4.13], [3.92, 9.23, 4.38], [4.15, 0.99, 2.42], [8.41, 0.4, 1.53], [2.64, 3.32, 3.95], [6.14, 5.48, 3.11], [4.33, 7.67, 6.31], [8.25, 2.88, 4.98], [0.57, 1.65, 6.63], [7.22, 8.83, 10.05], [4.88, 2.28, 2.92], [2.64, 0.99, 9.17], [0.32, 4.11, 9.89], [6.65, 3.86, 9.68], [9.82, 7.42, 5.2], [2.95, 8.95, 2.04], [1.89, 8.39, 9.67], [4.84, 5.71, 2.5], [3.79, 5.21, 8.88], [7.91, 5.44, 1.15], [2.14, 7.94, 2.62], [4.57, 5.04, 1.25], [6.74, 3.03, 8.57], [9.2, 0.57, 2.7], [7.32, 7.42, 0.09], [2.61, 9.17, 0.64], [0.09, 7.27, 3.75], [3.57, 3.0, 7.96], [4.58, 2.34, 7.33], [0.75, 8.31, 7.28], [9.61, 1.99, 2.98], [9.26, 8.23, 2.98], [0.34, 1.63, 5.23], [7.01, 5.2, 9.99], [5.52, 2.97, 6.4], [4.97, 8.68, 7.06], [0.79, 6.4, 8.89], [7.16, 4.73, 2.31], [3.67, 1.25, 1.12], [8.03, 6.92, 1.15], [6.58, 6.44, 9.52], [2.93, 0.37, 0.3], [8.92, 6.51, 5.81], [4.62, 10.0, 6.72], [2.02, 0.28, 8.15], [0.45, 8.47, 5.81]], "Si": [[9.67, 4.52, 1.39], [8.26, 1.83, 0.39], [5.34, 3.36, 1.09], [0.93, 5.58, 3.11], [1.54, 1.97, 3.15], [0.2, 2.38, 9.43]]}}, "density": {"method": "It's an input.", "g_per_cm3": 2.1}, "pressure": {"method": "The static pressure at that density, in r²SCAN+rVV10 by our DFT code.", "known_error": "It was within 1.5 GPa of VASP's in 19 films. It depends on the quench, and isn't a prediction of a deposited film's stress.", "gpa": -3.7}, "thermal_conductivity": {"method": "Calculated by the harmonic theory of Allen and Feldman, in r²SCAN+rVV10 without spin, by our plane-wave PAW DFT code. That relaxed the cell's atoms again at its volume, to 0.003 eV/Å, and found its force constants by perturbation theory, at 500 eV and the k-point (¼, ¼, ¼). They were interpolated to 4×4×4 wavevectors. The long-ranged forces of the Born charges are left out in this cell, where the filled and empty levels at that k-point, which may be a defect's, lie within 0.5 eV, and the levels there are smeared by 0.05 eV. A mode's diffusivity sums its couplings to the others by the heat flux, and we gave that sum's delta function a Gaussian's standard deviation of 2.5 meV, which is four spacings of the lower half of the modes. The modes have Bose–Einstein statistics, and the structure is frozen at every temperature. Anharmonicity, the long free paths of sound waves, any electrons' heat and a film's interfaces are left out.", "known_error": "It failed its check, and can read far too low. For 17 films of silicon nitride, silicon and carbon at room temperature, it gave a median 0.7 of the measured value, and 0.4 to 1.0 for eight in ten. It told them apart no better than one constant does. Hydrogenated silicon came out at a third of the measured value, and a bulk diamond-like carbon at under a tenth. Three carbon films read 0.8 to 1.5 at room temperature, and 0.4 to 0.9 at 100 K.", "cautions": ["Some of these results are doubtful; see the notes after them."], "at_300_k_w_per_m_k": 1.54, "along_x_y_and_z_at_300_k_w_per_m_k": [1.09, 1.58, 1.97], "by_temperature_w_per_m_k": {"100 K": 0.429, "150 K": 0.75, "200 K": 1.05, "250 K": 1.32, "300 K": 1.54, "400 K": 1.88, "500 K": 2.1, "600 K": 2.25}, "notes_on_the_results": {"cautions": ["In this cell, halving or doubling the Gaussian changes the value at 100 K by 12%."]}}, "notes_on_the_results": {"remarks": ["1 of the 6 melts ended with crystallites or stacked layers, and is left out."]}, "run_times": ["r²SCAN+rVV10 relaxation, perturbation theory and Allen–Feldman sums in our DFT code (100 atoms): 384 s on 16 vCPUs (AMD EPYC)."]}